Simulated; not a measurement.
{"film": "amorphous InGaZnO₄", "defect": "one F in place of an O", "series": "F atoms in place of O in amorphous InGaZnO₄, from site to site", "method": "Plane-wave PAW DFT in our DFT code, at the one k-point (¼, ¼, ¼) and at the film's own fixed lattice. r²SCAN found the structures, with the middle of a smooth cutoff at 330 eV in the searches and then at 540 eV. HSE06, DD-PBE0 and HISS are single points at those structures, at 510 eV. DD-PBE0 has 1/ε∞ = 0.276 of exact exchange, by the film's calculated ε∞, and HISS is a double range-separated hybrid. An even number of electrons was relaxed without spin, and then tested for a lower magnetic state in r²SCAN, but not in the hybrids. \"HSE06, relaxed\" is no single point, but has each structure converged again in HSE06. At each charge DFT relaxed starting structures about the site. Where a first round of those gave a form of the wanted sort, with an even number of electrons, a learned potential proposed more. The lowest form of that sort was taken, which needn't be the lowest in the cell. Where hops were searched, it then settled, step by step, into any lower minimum that it reaches with its charge kept, either over less than 0.2 eV or, if that minimum is no hop away, by a way no higher than its lowest hop. The film wasn't annealed about it. At +1 it's the ion F⁻ at the chosen O's site, or within 2.5 Å of it. At −1, r²SCAN searched for a form that traps two further electrons on metals, of which one lies within 4.2 Å of that site or of the ion. Where there is none, or the level (+1/−1) lies over the conduction edge, it's a shallow donor as far as this search shows, and any such trap is at most metastable. Its starts had the ion at or beside its site, so that form and level are for an ion that has had no time to diffuse away. Parting into a neutral vacancy and a distant ion is often lower, and is estimated apart, where both were calculated. That adds the vacancy's formation energy to that of the added ion that is its cell's lowest in r²SCAN, with no interaction or barrier. Charge 0 wasn't searched, since all three traps of one electron that we tested gave it to the band in a larger cell. A formation energy has the Fermi level at the same method's conduction edge, counts F from ½F₂ and O from ½O₂ at rest, and has Kumagai and Oba's correction for a charge's images. A level (q/q′) is the Fermi level at which those charges' lowest forms tie. Unless they say otherwise, levels are counted from the same method's conduction edge in the perfect cell, with its atoms at rest, so a positive one is in the band. The valence edge is that cell's highest filled level, and a level under it means that the holes would rather be in the band. Two charges' forms may lie at different places, and what is calculated from both then includes the energy of that move. The edges are from a 2×2×2 mesh through Γ. Electrons that spread over more than a quarter of the atoms are the band's, and give no value. Atoms' charges and spins, lengths and harmonic wavenumbers are r²SCAN's, the last with all but the defect's own atoms held. A free energy adds the ideal gases, those atoms' modes and an O₂'s spin states, less the chosen O's three modes for each O of the film that those atoms include or replace, and no other change in the film's vibrations or edges. To see whether the glass itself had relaxed, each of r²SCAN's forms was undone and relaxed, which can miss a gain. A form one hop away wasn't, and may include one. It's the end of a hop that was recorded, and others may end lower. In, Ga and Zn count as bonded to O, F or N within 2.65, 2.35 and 2.5 Å, and to Cl within 0.35 more. Two anions are bonded within 2.1 Å, or 2.3 with Cl. A metal's count of O leaves out an added O₂. Its bond to O is broken or made if it passes that length by 0.15 Å on both sides. Coordinates are in Å from the middle of the defect's anions, or from the O that has most of a lone hole, as are a form's distances to the chosen site and to other forms. The film's change leaves out any atom that is added or taken out, with its bonds.", "film's_making": "The film is modelled by 8 cubic, periodic and stoichiometric cells of 168 atoms, with no surface and no hydrogen of their own. A learned potential cooled each from a melt, at 10 K/ps from 1,900 to 700 K, at no pressure. r²SCAN relaxed the cells to zero pressure, though a cube keeps a shear stress of about 1 GPa, and aged them: it put a vacancy (neutral, and +2) or a proton at each O, or a hydride beside each metal atom, relaxed, undid that and relaxed again, and kept any form that was over 0.04 eV lower with no O–O or metal–metal bond. A wider search can still find lower ones. A sputtered or ALD film isn't made so, and its structure may differ.", "known_errors": "At 30 sites of ten such defects in three compositions, r²SCAN's search was repeated with up to twice the starts and other random shakes. Of their 55 forms, 51 kept their energy within 0.05 eV. The other four differed by 0.3 to 0.5 eV (20 to 35% of r²SCAN's mean gap), two each way, so a search can miss a lower form. The two that fell were among the five traps beside F or Cl, so the level (+1/−1) may well be too high, there by 0.15 eV. In cells four times as large, relaxed again in r²SCAN at the lower cutoff and with no new search, 55 formation energies moved by 0.13 eV, and 39 levels by 0.12 (root mean squares; both about 9% of that gap). Those of charged added O, of two holes and of two trapped electrons moved by up to 0.5. At the same structures, 16 r²SCAN levels differed in VASP by 0.04 eV, and 47 formation energies by 0.08 (root mean squares; 3 and 6% of that gap). From each method's conduction edge, 27 two-electron levels of added O, and of N, F or Cl in an O's place, lay on average 0.60 eV higher in r²SCAN than in the RPA with G₀W₀'s edge, and 0.42 higher in HSE06 (20 and 14% of G₀W₀'s gap). DD-PBE0's and HISS's differed from the RPA's by 2 and 4% of it (root mean squares).", "lab_check": "No energy or level of this defect in an amorphous film was compared with a measurement, so those and their trends with composition are unchecked. In crystals, the enthalpies of making ZnF₂ and GaF₃ from their metals' oxides and F₂, with O₂ given off, were compared with measured ones, at 298 K and with r²SCAN's harmonic modes. HSE06's were 2.5% off (0.05 eV for each F; a root mean square), within our bar of 0.2 eV, r²SCAN's and DD-PBE0's 3%, and HISS's 6%. In crystalline In₂O₃ and ZnO, r²SCAN's search found no form that traps further electrons. That agrees with measured films of In₂O₃ and (Mg,Zn)O, in which F is a shallow donor, though most of their F gives no carrier. HSE06's gap of amorphous InGaZnO₄ is 21% under measured ones, and DD-PBE0's and HISS's are 8 to 9% over.", "cell": {"atoms": "In24 Ga24 Zn24 O96", "side_Å": 12.93, "film's_density_g/cm³": 5.84}, "site": "cell 2, site 164 (InGaZn), an O that was chosen at random, apart from its cell's others", "that_O_in_the_perfect_film": {"its_metals_(and_how_many_O_each_has)": "Ga at 1.84 Å (4 O), Zn at 1.96 Å (4 O), In at 2.19 Å (6 O)", "Bader_charge_e": -1.29, "electron's_potential_energy_over_the_mean_at_O_eV": 0.51, "atoms_within_3.5_Å_of_it_xyz": "O 0.00 0.00 0.00; Ga -0.61 0.68 -1.59; Zn 1.70 -0.80 -0.55; In -1.15 -1.28 1.36; O -0.24 -0.65 -2.81; O -1.96 -2.09 -0.52; O -0.72 0.22 2.88; O 0.21 2.27 -2.01; Zn 1.75 2.46 -0.80; O 2.68 0.87 -1.39; O -2.94 0.19 1.17; O 3.02 -0.60 0.99; O -2.42 0.92 -1.94; O 0.25 -2.87 1.67; In -1.93 1.77 2.14; O 1.73 -2.57 -1.44"}, "cell's_gap_eV": {"r²SCAN": 1.43, "HSE06": 2.58, "DD-PBE0": 3.53, "HISS": 3.49, "HSE06, relaxed": 2.64}, "calculated_static_permittivity_in_the_correction": 13.1, "charges": [{"charge": "+1", "starting_structures": "26", "it_is": "a fluoride ion", "its_anions": [{"atom": "F", "its_metals_(and_how_many_O_each_has)": "Ga at 1.90 Å (3 O), Zn at 2.21 Å (3 O), In at 2.53 Å (5 O)", "Bader_charge_e": -0.79}], "from_the_chosen_site_Å": 0.15, "film's_change": {"furthest_move": "Zn by 0.55 Å", "move_over_0.5_Å": "1 Zn", "bonds_made": "1 Zn–O"}, "atoms_within_3.5_Å_xyz": "F 0.00 0.00 0.00; Ga -0.61 0.65 -1.68; Zn 1.87 -0.92 -0.72; In -1.30 -1.48 1.58; O 0.07 -0.71 -2.67; O -1.91 -2.09 -0.39; O 0.21 2.25 -1.88; O -0.70 0.10 2.87; Zn 1.79 2.40 -0.73; O 2.70 0.79 -1.33; O -2.41 0.76 -1.88; O 2.98 -0.72 1.00; O -3.06 0.11 1.32; In -1.95 1.67 2.19; O 0.19 -2.97 1.79; O 1.73 -2.71 -1.37", "its_own_atoms'_wavenumbers_cm⁻¹": [404, 208, 198], "formation_energy_eV": {"r²SCAN": -1.22, "HSE06": -0.99, "DD-PBE0": -0.59, "HISS": -0.62, "HSE06, relaxed": -0.96}, "of_which_the_images'_correction_in_r²SCAN_eV": 0.13, "to_add_for_a_free_energy_eV": {"against": "1 bar of F₂ and 0.2 bar of O₂", "100 °C": -0.07, "250 °C": -0.1, "400 °C": -0.13}}, {"charge": "−1", "starting_structures": "39, of which 27 shared their charge with a band, or had no bond to hold it", "it_is": "a fluoride ion, with two electrons trapped near it", "its_anions": [{"atom": "F", "its_metals_(and_how_many_O_each_has)": "Ga at 1.86 Å (3 O), In at 2.42 Å (5 O)", "Bader_charge_e": -0.8}], "trapped_electrons": {"of_the_highest_filled_level": "Zn with 3 O has 22% (and gains 0.67 e), Zn with 4 O has 11% (and gains 0.20 e), Zn with 4 O has 10% (and gains 0.17 e)", "closest_of_those_metals": "Zn–Zn at 2.61 Å, against 2.97 in the perfect film"}, "from_the_chosen_site_Å": 0.28, "film's_change": {"furthest_move": "O by 1.95 Å", "move_over_0.5_Å": "5 O and 2 Zn", "bonds_broken": "2 Zn–O", "bonds_made": "1 In–O and 2 Zn–O"}, "atoms_within_3.5_Å_xyz": "F 0.00 0.00 0.00; Ga -0.42 0.58 -1.72; In -1.12 -1.55 1.49; O 0.42 -0.81 -2.62; Zn 2.08 -0.95 -1.65; O -0.56 0.01 2.85; O -1.73 -2.29 -0.49; O 0.40 2.17 -1.98; O -2.75 -0.06 1.16; O -2.20 0.63 -2.00; In -1.77 1.57 2.10; Zn 1.96 2.39 -0.81; O -1.90 2.65 0.30; O 2.94 0.89 -1.42", "its_own_atoms'_wavenumbers_cm⁻¹": [444, 197, 165], "trapped_electrons'_Kohn–Sham_level_from_the_conduction_edge_eV": {"r²SCAN": -0.01, "HSE06": -0.5, "DD-PBE0": -1.31, "HISS": -0.89, "HSE06, relaxed": -0.67}, "formation_energy_eV": {"r²SCAN": 1.53, "HSE06": 1.56, "DD-PBE0": 1.21, "HISS": 1.52, "HSE06, relaxed": 1.52}, "of_which_the_images'_correction_in_r²SCAN_eV": 0.03, "to_add_for_a_free_energy_eV": {"against": "1 bar of F₂ and 0.2 bar of O₂"}}], "between_the_charges'_forms_in_r²SCAN_Å": {"+1 and −1": 0.2}, "levels_from_the_conduction_edge_eV": {"(+1/−1)": {"r²SCAN": 1.37, "HSE06": 1.28, "DD-PBE0": 0.9, "HISS": 1.07, "HSE06, relaxed": 1.24}}, "stablest_of_these_charges_at_the_conduction_edge,_before_any_hop": {"r²SCAN": "+1", "HSE06": "+1", "DD-PBE0": "+1", "HISS": "+1", "HSE06, relaxed": "+1"}, "those_methods_agree_on_it": true, "formation_energy_of_this_site's_bare_vacancy,_before_any_settling_elsewhere,_by_charge_eV": {"+2": {"r²SCAN": 3.02, "HSE06": 3.23, "DD-PBE0": 4.06, "HISS": 4.16, "HSE06, relaxed": 3.29}, "0": {"r²SCAN": 4.0, "HSE06": 3.88, "DD-PBE0": 3.95, "HISS": 4.38, "HSE06, relaxed": 3.87}}, "energy_of_filling_it_from_½F₂,_with_electrons_at_the_conduction_edge_eV": {"from charge 0 to +1": {"r²SCAN": -5.22, "HSE06": -4.87, "DD-PBE0": -4.55, "HISS": -5.0, "HSE06, relaxed": -4.83}, "from charge +2 to +1": {"r²SCAN": -4.24, "HSE06": -4.22, "DD-PBE0": -4.66, "HISS": -4.79, "HSE06, relaxed": -4.25}}, "if_it_parts_into_that_vacancy_and_a_distant_ion": {"added_ions_compared_in_this_cell": 4, "formation_energy_of_the_lowest_at_−1_eV": {"r²SCAN": -3.25, "HSE06": -3.26, "DD-PBE0": -3.72, "HISS": -3.92, "HSE06, relaxed": -3.28}, "its_sum_with_the_neutral_vacancy's_eV": {"r²SCAN": 0.75, "HSE06": 0.62, "DD-PBE0": 0.24, "HISS": 0.47, "HSE06, relaxed": 0.59}, "that_sum_over_the_searched_form_at_−1_eV": {"r²SCAN": -0.78, "HSE06": -0.95, "DD-PBE0": -0.97, "HISS": -1.06, "HSE06, relaxed": -0.94}, "level_(+1/−1)_with_that_sum,_from_the_conduction_edge_eV": {"r²SCAN": 0.99, "HSE06": 0.8, "DD-PBE0": 0.42, "HISS": 0.54, "HSE06, relaxed": 0.77}}, "notes": ["At charge −1, in r²SCAN, the highest filled level lies over the conduction edge or within 0.3 eV of it, so in a larger cell the band may take its electrons.", "In r²SCAN, HSE06, DD-PBE0, HISS and relaxed HSE06 it's a shallow donor here, unless the ion can leave its site behind, and this form at −1 is at most metastable."], "note_on_the_runs": "A run of rough relaxations has up to four, with the time of all and the steps of the longest.", "run_times": ["rough r²SCAN relaxations of a search, in our DFT code, 29 runs (168 atoms): 65 to 2,905 s each on 4 vCPUs (AMD EPYC, Intel Xeon).", "relaxations with a learned potential, and not DFT (168 atoms): 7 s on one shared H100.", "r²SCAN relaxation and single point, in our DFT code, 4 runs (168 atoms): 148 to 288 s each on 8 vCPUs (AMD EPYC, Intel Xeon).", "single points in HSE06, DD-PBE0, HISS, with the search for lower states, in our DFT code, 3 runs (168 atoms): 42 to 45 s each on one H100.", "HSE06 relaxation and single point, in our DFT code, 2 runs (168 atoms): 24 to 25 s each on one H100.", "r²SCAN force constants by finite differences, in our DFT code, 3 runs (168 atoms): 210 to 546 s each on 8 vCPUs (AMD EPYC, Intel Xeon).", "the molecule F₂ in each method, with its modes, in our DFT code (2 atoms): 120 s on 8 vCPUs (AMD EPYC).", "the molecule O₂ in each method, in our DFT code (2 atoms): 231 s on 8 vCPUs (AMD EPYC).", "HSE06 relaxation and single point, in our DFT code (168 atoms): 28 s on one H200.", "single points in r²SCAN, HSE06, DD-PBE0, HISS, with the search for lower states, in our DFT code (168 atoms): 114 s on one H200.", "single points in HSE06, with the search for lower states, in our DFT code (168 atoms): 34 s on one H200."]}